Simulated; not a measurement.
{"material": "amorphous TiZrO₄ on Si", "family": "amorphous insulators on silicon, germanium and other cubic channels", "design": {"channel": "Si", "host": "Ti", "guest": "Zr", "share": 0.5, "nitrogen": 0}, "what": "one periodic stack of amorphous TiZrO₄ and Si(001), with two interfaces", "formula": "Ti19Zr19O92Si88", "method": "A stack is periodic, with two abrupt interfaces on Si(001), and has no native oxide, interlayer, hydrogen or fixed charge. The insulator has just enough extra anions to take the electrons of the faces' cut bonds. The insulator was melted and quenched between the faces by the learned potential PET-MAD, with every mass set to 25 u, under restraints that keep the channel whole, its back bonds free of anions, the anions apart and the film unpolarised. Then r²SCAN relaxed it for up to about eight steps at one k-point, with the channel's inner planes held, and lined up the two sides by the potentials at their atoms. The insulator's edges are medians over 6 cells of the glass alone, which PET-MAD quenched and r²SCAN relaxed. They are from PBE0 with 1/ε∞ of exact exchange, in one snapshot of PET-MAD's zero-point and 300 K vibrations. The channel's edges are HSE06's at r²SCAN's lattice, with the valence edge raised as spin–orbit coupling raises r²SCAN's. The code is our DFT code, but for the channel's lattice and spin–orbit shift and the glass's ε∞, which are VASP's.", "check_against_measurements": {"summary": "This method failed its check, against internal photoemission from one group on 12 channels and photoemission from seven groups on silicon. Between channels, a change in the insulator's conduction edge over the channel's valence edge was 0.68 eV off (root mean square), where 0.5 was allowed and predicting no change gives 0.70. A change of insulator was 0.69 eV off for electrons, against 0.64, and 0.87 for holes, against 0.92. Without silica, both were about twice as far off as predicting no change. Against internal photoemission, the conduction edges of insulators other than silica lay 0.5 eV too low on silicon, on average, and 0.5 eV too high on germanium. Barriers for holes were 0.7 eV too high on average, and Al₂O₃'s and HfO₂'s on silicon 0.9 to 2.3 eV too high. Nine of the alloy channels weren't compared, SiGe among them. The channel's gap, which the barrier for electrons subtracts, is unchecked, as are the density, the permittivity and the bonds.", "properties": {}}, "caveats": ["The potential feels no long-range field, and it sets where the ions near the interface end up, and so the interface's dipole. Melting eight pairs again in r²SCAN moved their mean barriers by up to 0.7 eV, and the standard errors leave that out.", "A stack has a gap if r²SCAN gives it over 0.3 eV at its one k-point. The others are averaged in, and the mean is unsound if they are the majority.", "By our own rule, a cell is partly crystallised if its cations' strongest Bragg peak is over half a perfect crystal's. Glassy ones have 0.15 to 0.4 of it, and some lie between.", "The hybrid's gaps of these glasses can miss those of real films by about 2 eV either way. Silica's is 9.9 eV against a measured 8.9 (Afanas'ev and Stesmans, 2000)."], "against_photoemission": "This very pair wasn't compared. In the check's TiO₂ on Si, the barrier for holes is 1.13 eV above one group's measured value. In the check's ZrO₂ on Si, the insulator's conduction edge over the channel's valence edge is 0.57 eV below the median of 3 series of measurements (whose values span 1.0 eV), and the barrier for holes is 0.30 eV above the median of 3 series of measurements (whose values span 0.6 eV). This design may miss by another amount.", "this_stack": {"electron_barrier_ev": 0.318, "hole_barrier_ev": 3.601, "r2scan_gap_at_one_k_point_ev": 0.405}, "mean_of_all_stacks": {"electron_barrier_ev": 0.353, "hole_barrier_ev": 3.566, "percent_with_a_gap": 70.0}, "partly_crystallised": false, "strongest_bragg_peak_of_the_cations": 0.28, "mean_atom_of_the_channel_faces": {"bonds_to_insulator_anions": 2.0, "bonds_to_insulator_cations": 0.0, "bonds_along_the_face": 0.0, "share_with_under_four_bonds": 0.0}, "largest_force_left_ev_angstrom": 0.164, "quench_ps": 13.8, "structure_from_learned_potential": {"lattice_angstrom": [[10.88, 0.0, 0.0], [0.0, 10.88, 0.0], [0.0, 0.0, 30.759]], "sites_fractional": [["Si", 0.0254, 0.0137, 0.4383], ["Si", 0.2186, 0.2314, 0.4435], ["Si", 0.0247, 0.5162, 0.4419], ["Si", 0.2193, 0.7354, 0.4445], ["Si", 0.5142, 0.0238, 0.4514], ["Si", 0.7287, 0.2223, 0.4447], ["Si", 0.5094, 0.5232, 0.4456], ["Si", 0.7228, 0.7229, 0.4453], ["Si", 0.1255, 0.3755, 0.3964], ["Si", 0.3741, 0.1263, 0.4028], ["Si", 0.1276, 0.8728, 0.3946], ["Si", 0.3703, 0.6301, 0.4006], ["Si", 0.6203, 0.3735, 0.4027], ["Si", 0.871, 0.12, 0.3987], ["Si", 0.6183, 0.876, 0.4037], ["Si", 0.872, 0.622, 0.4007], ["Si", 0.9957, 0.2492, 0.3542], ["Si", 0.2559, 0.0017, 0.3542], ["Si", 0.9951, 0.7477, 0.354], ["Si", 0.2531, 0.5011, 0.3541], ["Si", 0.4975, 0.2503, 0.3561], ["Si", 0.7461, 0.9943, 0.3554], ["Si", 0.4975, 0.753, 0.3558], ["Si", 0.748, 0.4958, 0.3559], ["Si", 0.125, 0.125, 0.3095], ["Si", 0.375, 0.375, 0.3095], ["Si", 0.125, 0.625, 0.3095], ["Si", 0.375, 0.875, 0.3095], ["Si", 0.625, 0.125, 0.3095], ["Si", 0.875, 0.375, 0.3095], ["Si", 0.625, 0.625, 0.3095], ["Si", 0.875, 0.875, 0.3095], ["Si", 0.0, 0.0, 0.2653], ["Si", 0.25, 0.25, 0.2653], ["Si", 0.0, 0.5, 0.2653], ["Si", 0.25, 0.75, 0.2653], ["Si", 0.5, 0.0, 0.2653], ["Si", 0.75, 0.25, 0.2653], ["Si", 0.5, 0.5, 0.2653], ["Si", 0.75, 0.75, 0.2653], ["Si", 0.125, 0.375, 0.2211], ["Si", 0.375, 0.125, 0.2211], ["Si", 0.125, 0.875, 0.2211], ["Si", 0.375, 0.625, 0.2211], ["Si", 0.625, 0.375, 0.2211], ["Si", 0.875, 0.125, 0.2211], ["Si", 0.625, 0.875, 0.2211], ["Si", 0.875, 0.625, 0.2211], ["Si", 0.0, 0.25, 0.1769], ["Si", 0.25, 0.0, 0.1769], ["Si", 0.0, 0.75, 0.1769], ["Si", 0.25, 0.5, 0.1769], ["Si", 0.5, 0.25, 0.1769], ["Si", 0.75, 0.0, 0.1769], ["Si", 0.5, 0.75, 0.1769], ["Si", 0.75, 0.5, 0.1769], ["Si", 0.125, 0.125, 0.1326], ["Si", 0.375, 0.375, 0.1326], ["Si", 0.125, 0.625, 0.1326], ["Si", 0.375, 0.875, 0.1326], ["Si", 0.625, 0.125, 0.1326], ["Si", 0.875, 0.375, 0.1326], ["Si", 0.625, 0.625, 0.1326], ["Si", 0.875, 0.875, 0.1326], ["Si", 0.9975, 0.0042, 0.0869], ["Si", 0.2499, 0.252, 0.0865], ["Si", 0.0072, 0.4961, 0.0884], ["Si", 0.2496, 0.7537, 0.0888], ["Si", 0.509, 0.9922, 0.0889], ["Si", 0.7487, 0.2486, 0.0874], ["Si", 0.4979, 0.5004, 0.0871], ["Si", 0.7474, 0.7537, 0.0878], ["Si", 0.1305, 0.3781, 0.0384], ["Si", 0.3854, 0.1214, 0.0487], ["Si", 0.1302, 0.8848, 0.0445], ["Si", 0.3752, 0.6321, 0.0439], ["Si", 0.6231, 0.3745, 0.043], ["Si", 0.8716, 0.1247, 0.0402], ["Si", 0.6302, 0.8743, 0.0383], ["Si", 0.8827, 0.6313, 0.0491], ["Si", 0.97, 0.2784, 0.9984], ["Si", 0.2799, 0.9898, 0.002], ["Si", 0.0171, 0.744, 0.004], ["Si", 0.2296, 0.5423, 0.9973], ["Si", 0.52, 0.2209, 0.0011], ["Si", 0.7336, 0.0197, 0.9905], ["Si", 0.4764, 0.7713, 0.9966], ["Si", 0.7727, 0.4932, 0.0074], ["O", 0.4452, 0.1967, 0.7962], ["Zr", 0.1764, 0.2504, 0.7154], ["Zr", 0.9051, 0.8484, 0.5267], ["O", 0.2569, 0.8076, 0.489], ["Ti", 0.9104, 0.3392, 0.5261], ["Ti", 0.3091, 0.1938, 0.9245], ["O", 0.99, 0.4623, 0.6339], ["O", 0.8053, 0.2702, 0.4863], ["O", 0.9942, 0.1849, 0.718], ["Ti", 0.5244, 0.314, 0.865], ["Zr", 0.9104, 0.8553, 0.9013], ["O", 0.8378, 0.0008, 0.5523], ["O", 0.7749, 0.9796, 0.9399], ["O", 0.6254, 0.1222, 0.4615], ["O", 0.6201, 0.173, 0.7258], ["O", 0.0719, 0.425, 0.8703], ["O", 0.8181, 0.9977, 0.7156], ["O", 0.4374, 0.4846, 0.4894], ["O", 0.1918, 0.9939, 0.7085], ["Zr", 0.6903, 0.5559, 0.9044], ["Ti", 0.8278, 0.3975, 0.6168], ["O", 0.5074, 0.4094, 0.7231], ["Zr", 0.6486, 0.5083, 0.6958], ["Ti", 0.0653, 0.5359, 0.6825], ["O", 0.3314, 0.6593, 0.8668], ["O", 0.6188, 0.6206, 0.4583], ["O", 0.9983, 0.7238, 0.5609], ["O", 0.3026, 0.3544, 0.7588], ["O", 0.1587, 0.6217, 0.6293], ["O", 0.8843, 0.0395, 0.6373], ["Zr", 0.3827, 0.9909, 0.6727], ["O", 0.3444, 0.3774, 0.8507], ["O", 0.8205, 0.2057, 0.7801], ["O", 0.5611, 0.9837, 0.6725], ["Ti", 0.0609, 0.2721, 0.8968], ["O", 0.4145, 0.8786, 0.734], ["Zr", 0.7944, 0.2986, 0.8371], ["O", 0.1927, 0.0317, 0.5577], ["O", 0.812, 0.9609, 0.8564], ["O", 0.9645, 0.813, 0.9613], ["Ti", 0.8288, 0.1301, 0.5878], ["O", 0.8023, 0.2578, 0.6489], ["O", 0.9017, 0.4787, 0.5618], ["O", 0.6992, 0.8526, 0.7679], ["Ti", 0.3519, 0.5207, 0.7243], ["O", 0.9353, 0.6182, 0.6998], ["O", 0.2119, 0.3299, 0.9275], ["Ti", 0.1492, 0.1687, 0.5897], ["O", 0.9105, 0.6782, 0.7925], ["O", 0.3736, 0.5166, 0.5905], ["O", 0.017, 0.8377, 0.7136], ["O", 0.5477, 0.9487, 0.8918], ["O", 0.8238, 0.4514, 0.8771], ["O", 0.4376, 0.6327, 0.7548], ["O", 0.6121, 0.671, 0.8653], ["Zr", 0.9484, 0.5676, 0.8435], ["Zr", 0.3192, 0.9131, 0.5366], ["O", 0.8699, 0.3888, 0.99], ["Zr", 0.4374, 0.0153, 0.8331], ["O", 0.6796, 0.6702, 0.7215], ["O", 0.7807, 0.2929, 0.5683], ["O", 0.119, 0.1223, 0.4546], ["O", 0.1188, 0.6275, 0.4573], ["Ti", 0.5036, 0.179, 0.5936], ["Ti", 0.2844, 0.2517, 0.811], ["O", 0.13, 0.2226, 0.7847], ["O", 0.4161, 0.5619, 0.668], ["O", 0.1066, 0.6473, 0.8672], ["Ti", 0.2043, 0.7871, 0.8504], ["O", 0.3717, 0.8778, 0.987], ["O", 0.3051, 0.8098, 0.6645], ["O", 0.2889, 0.5392, 0.949], ["O", 0.5134, 0.7226, 0.9483], ["Ti", 0.907, 0.3314, 0.7469], ["O", 0.9603, 0.9846, 0.786], ["Zr", 0.2421, 0.5024, 0.8882], ["O", 0.252, 0.2915, 0.49], ["Ti", 0.4789, 0.2467, 0.7388], ["Ti", 0.3176, 0.6768, 0.6249], ["O", 0.7825, 0.4101, 0.7222], ["Ti", 0.5294, 0.7835, 0.7603], ["Zr", 0.3299, 0.4036, 0.5332], ["O", 0.2473, 0.0706, 0.9587], ["O", 0.7103, 0.5014, 0.6356], ["O", 0.9926, 0.9323, 0.4808], ["O", 0.1127, 0.6355, 0.9897], ["O", 0.9833, 0.4344, 0.4833], ["O", 0.3942, 0.0543, 0.6088], ["O", 0.7207, 0.5728, 0.9673], ["O", 0.4913, 0.2938, 0.638], ["O", 0.3604, 0.1637, 0.7061], ["O", 0.3493, 0.7778, 0.5795], ["Zr", 0.2065, 0.8134, 0.7274], ["O", 0.248, 0.395, 0.6779], ["O", 0.3233, 0.8934, 0.8721], ["Zr", 0.7073, 0.0941, 0.6732], ["O", 0.9518, 0.1887, 0.8581], ["O", 0.053, 0.4042, 0.7228], ["O", 0.6602, 0.1078, 0.604], ["O", 0.1252, 0.1404, 0.647], ["O", 0.4639, 0.2699, 0.5484], ["O", 0.9982, 0.2187, 0.5637], ["Zr", 0.0789, 0.0647, 0.8248], ["Zr", 0.0018, 0.0208, 0.6895], ["O", 0.1618, 0.502, 0.5467], ["O", 0.4887, 0.8345, 0.8145], ["O", 0.4295, 0.2541, 0.961], ["O", 0.4261, 0.162, 0.8792], ["O", 0.2039, 0.6178, 0.7179], ["O", 0.9108, 0.4168, 0.8], ["O", 0.2675, 0.0605, 0.81], ["O", 0.9968, 0.227, 0.9496], ["O", 0.7777, 0.7696, 0.4916], ["O", 0.6803, 0.2129, 0.8856], ["O", 0.259, 0.2997, 0.5931], ["Ti", 0.6831, 0.0415, 0.884], ["O", 0.1987, 0.8052, 0.7931], ["Zr", 0.4751, 0.7698, 0.8858], ["Zr", 0.8545, 0.749, 0.7387], ["Zr", 0.7772, 0.0159, 0.7843], ["O", 0.5522, 0.431, 0.9037], ["O", 0.6265, 0.06, 0.8233], ["O", 0.1818, 0.1723, 0.8728], ["O", 0.8562, 0.688, 0.8861], ["Ti", 0.0484, 0.5685, 0.5789], ["O", 0.6253, 0.1239, 0.9828], ["Ti", 0.3617, 0.3998, 0.6326], ["O", 0.0681, 0.9024, 0.8685], ["O", 0.4534, 0.9819, 0.4979], ["O", 0.6239, 0.3606, 0.822]]}, "structure_after_r2scan": {"lattice_angstrom": [[10.88, 0.0, 0.0], [0.0, 10.88, 0.0], [0.0, 0.0, 30.759]], "sites_fractional": [["Si", 0.0244, 0.0148, 0.4366], ["Si", 0.2185, 0.2312, 0.4405], ["Si", 0.024, 0.516, 0.4391], ["Si", 0.2176, 0.7341, 0.4411], ["Si", 0.5149, 0.0249, 0.4475], ["Si", 0.7275, 0.2233, 0.4423], ["Si", 0.5123, 0.5251, 0.4422], ["Si", 0.7226, 0.7251, 0.4434], ["Si", 0.1249, 0.3753, 0.3947], ["Si", 0.374, 0.127, 0.4011], ["Si", 0.1249, 0.8733, 0.3935], ["Si", 0.3711, 0.6309, 0.3991], ["Si", 0.6209, 0.3742, 0.4012], ["Si", 0.8704, 0.1207, 0.398], ["Si", 0.6185, 0.8763, 0.4023], ["Si", 0.8707, 0.623, 0.4], ["Si", 0.9954, 0.2483, 0.3533], ["Si", 0.2549, 0.0013, 0.3535], ["Si", 0.9943, 0.7468, 0.3532], ["Si", 0.2532, 0.5014, 0.3532], ["Si", 0.4981, 0.2506, 0.355], ["Si", 0.7464, 0.9948, 0.3545], ["Si", 0.4981, 0.7531, 0.3546], ["Si", 0.7483, 0.4963, 0.3549], ["Si", 0.125, 0.125, 0.3095], ["Si", 0.375, 0.375, 0.3095], ["Si", 0.125, 0.625, 0.3095], ["Si", 0.375, 0.875, 0.3095], ["Si", 0.625, 0.125, 0.3095], ["Si", 0.875, 0.375, 0.3095], ["Si", 0.625, 0.625, 0.3095], ["Si", 0.875, 0.875, 0.3095], ["Si", 0.0, 0.0, 0.2653], ["Si", 0.25, 0.25, 0.2653], ["Si", 0.0, 0.5, 0.2653], ["Si", 0.25, 0.75, 0.2653], ["Si", 0.5, 0.0, 0.2653], ["Si", 0.75, 0.25, 0.2653], ["Si", 0.5, 0.5, 0.2653], ["Si", 0.75, 0.75, 0.2653], ["Si", 0.125, 0.375, 0.2211], ["Si", 0.375, 0.125, 0.2211], ["Si", 0.125, 0.875, 0.2211], ["Si", 0.375, 0.625, 0.2211], ["Si", 0.625, 0.375, 0.2211], ["Si", 0.875, 0.125, 0.2211], ["Si", 0.625, 0.875, 0.2211], ["Si", 0.875, 0.625, 0.2211], ["Si", 0.0, 0.25, 0.1769], ["Si", 0.25, 0.0, 0.1769], ["Si", 0.0, 0.75, 0.1769], ["Si", 0.25, 0.5, 0.1769], ["Si", 0.5, 0.25, 0.1769], ["Si", 0.75, 0.0, 0.1769], ["Si", 0.5, 0.75, 0.1769], ["Si", 0.75, 0.5, 0.1769], ["Si", 0.125, 0.125, 0.1326], ["Si", 0.375, 0.375, 0.1326], ["Si", 0.125, 0.625, 0.1326], ["Si", 0.375, 0.875, 0.1326], ["Si", 0.625, 0.125, 0.1326], ["Si", 0.875, 0.375, 0.1326], ["Si", 0.625, 0.625, 0.1326], ["Si", 0.875, 0.875, 0.1326], ["Si", 0.9991, 0.0024, 0.0874], ["Si", 0.251, 0.2507, 0.0869], ["Si", 0.0068, 0.4971, 0.0893], ["Si", 0.2515, 0.7516, 0.089], ["Si", 0.5091, 0.9926, 0.0887], ["Si", 0.7465, 0.2475, 0.0877], ["Si", 0.4982, 0.4989, 0.0871], ["Si", 0.7483, 0.7526, 0.0882], ["Si", 0.1306, 0.3791, 0.0402], ["Si", 0.3844, 0.1203, 0.0479], ["Si", 0.1309, 0.8812, 0.045], ["Si", 0.3755, 0.6289, 0.0432], ["Si", 0.6194, 0.3707, 0.0423], ["Si", 0.8704, 0.1221, 0.0417], ["Si", 0.6302, 0.8715, 0.0384], ["Si", 0.8814, 0.629, 0.0494], ["Si", 0.9683, 0.28, 0.0035], ["Si", 0.2832, 0.9814, 0.0031], ["Si", 0.0163, 0.7415, 0.0051], ["Si", 0.2254, 0.5412, 0.998], ["Si", 0.5177, 0.217, 0.9991], ["Si", 0.7325, 0.0183, 0.9921], ["Si", 0.4791, 0.7668, 0.9965], ["Si", 0.7718, 0.4888, 0.0089], ["O", 0.4449, 0.1943, 0.7873], ["Zr", 0.1793, 0.2522, 0.7013], ["Zr", 0.902, 0.8536, 0.5254], ["O", 0.2524, 0.8068, 0.4864], ["Ti", 0.9089, 0.3419, 0.523], ["Ti", 0.3072, 0.176, 0.9223], ["O", 0.0013, 0.4644, 0.6297], ["O", 0.803, 0.2712, 0.4847], ["O", 0.0239, 0.1743, 0.7271], ["Ti", 0.5109, 0.3213, 0.8646], ["Zr", 0.9032, 0.8576, 0.9045], ["O", 0.8372, 0.0064, 0.5533], ["O", 0.7691, 0.9783, 0.9405], ["O", 0.6244, 0.1235, 0.4595], ["O", 0.6165, 0.2427, 0.711], ["O", 0.0552, 0.429, 0.8832], ["O", 0.8153, 0.0358, 0.7196], ["O", 0.4382, 0.485, 0.4858], ["O", 0.1882, 0.9875, 0.7031], ["Zr", 0.6717, 0.5696, 0.9083], ["Ti", 0.8382, 0.4022, 0.6144], ["O", 0.4877, 0.435, 0.7264], ["Zr", 0.6727, 0.448, 0.7012], ["Ti", 0.0748, 0.5273, 0.6809], ["O", 0.3217, 0.6694, 0.8702], ["O", 0.6201, 0.6219, 0.4571], ["O", 0.9987, 0.7281, 0.5581], ["O", 0.2879, 0.3314, 0.7526], ["O", 0.16, 0.6363, 0.6255], ["O", 0.8773, 0.0388, 0.639], ["Zr", 0.387, 0.9935, 0.6735], ["O", 0.3344, 0.3895, 0.8447], ["O", 0.8277, 0.199, 0.7873], ["O", 0.5677, 0.9928, 0.6767], ["Ti", 0.0574, 0.2642, 0.9038], ["O", 0.4356, 0.9474, 0.7484], ["Zr", 0.7836, 0.3001, 0.8422], ["O", 0.1961, 0.042, 0.556], ["O", 0.8024, 0.9593, 0.8579], ["O", 0.9606, 0.8144, 0.9634], ["Ti", 0.8264, 0.136, 0.5886], ["O", 0.8219, 0.2596, 0.6457], ["O", 0.901, 0.4841, 0.5594], ["O", 0.7052, 0.8479, 0.7605], ["Ti", 0.3649, 0.5577, 0.7167], ["O", 0.9491, 0.6128, 0.6985], ["O", 0.2228, 0.3195, 0.9219], ["Ti", 0.1493, 0.1775, 0.5863], ["O", 0.9083, 0.6658, 0.7961], ["O", 0.3717, 0.5309, 0.584], ["O", 0.9988, 0.8414, 0.7138], ["O", 0.5298, 0.9623, 0.8927], ["O", 0.7981, 0.4566, 0.8797], ["O", 0.4332, 0.6834, 0.7435], ["O", 0.6019, 0.6843, 0.8665], ["Zr", 0.9384, 0.5633, 0.8507], ["Zr", 0.3149, 0.9184, 0.5306], ["O", 0.8702, 0.3878, 0.9895], ["Zr", 0.4263, 0.0188, 0.8231], ["O", 0.6995, 0.6104, 0.7277], ["O", 0.7821, 0.2965, 0.5673], ["O", 0.1205, 0.1216, 0.4528], ["O", 0.1189, 0.6259, 0.4549], ["Ti", 0.5011, 0.1929, 0.5938], ["Ti", 0.272, 0.2606, 0.8076], ["O", 0.1054, 0.2601, 0.8049], ["O", 0.4096, 0.5794, 0.6604], ["O", 0.1042, 0.6415, 0.8639], ["Ti", 0.1934, 0.7893, 0.8485], ["O", 0.3744, 0.8722, 0.9843], ["O", 0.3174, 0.8132, 0.668], ["O", 0.2838, 0.5304, 0.9495], ["O", 0.5189, 0.7188, 0.9476], ["Ti", 0.9401, 0.3173, 0.759], ["O", 0.9609, 0.9793, 0.7905], ["Zr", 0.2342, 0.5021, 0.8889], ["O", 0.2506, 0.2926, 0.4873], ["Ti", 0.4584, 0.2624, 0.7351], ["Ti", 0.3161, 0.6925, 0.6216], ["O", 0.8222, 0.3789, 0.7263], ["Ti", 0.53, 0.8173, 0.7621], ["Zr", 0.3293, 0.4067, 0.5282], ["O", 0.2475, 0.0608, 0.9601], ["O", 0.7216, 0.4907, 0.6407], ["O", 0.9925, 0.9371, 0.4807], ["O", 0.1101, 0.6344, 0.9877], ["O", 0.9845, 0.4331, 0.4809], ["O", 0.3963, 0.0695, 0.613], ["O", 0.714, 0.5699, 0.9701], ["O", 0.4916, 0.3192, 0.6344], ["O", 0.3583, 0.1718, 0.6975], ["O", 0.3487, 0.7972, 0.5778], ["Zr", 0.1809, 0.8129, 0.7257], ["O", 0.2426, 0.4108, 0.6708], ["O", 0.314, 0.9032, 0.8635], ["Zr", 0.7062, 0.1118, 0.6743], ["O", 0.9368, 0.1928, 0.8661], ["O", 0.0623, 0.3978, 0.721], ["O", 0.6571, 0.121, 0.6053], ["O", 0.117, 0.1551, 0.6448], ["O", 0.4631, 0.2719, 0.546], ["O", 0.0009, 0.2244, 0.5612], ["Zr", 0.0685, 0.0771, 0.8301], ["Zr", 0.9914, 0.0228, 0.6913], ["O", 0.1607, 0.5058, 0.5436], ["O", 0.4957, 0.836, 0.8173], ["O", 0.4374, 0.2391, 0.9548], ["O", 0.4013, 0.1695, 0.8686], ["O", 0.2013, 0.6214, 0.7156], ["O", 0.9104, 0.4146, 0.8073], ["O", 0.2473, 0.0814, 0.8054], ["O", 0.0046, 0.2206, 0.9565], ["O", 0.7767, 0.7759, 0.4897], ["O", 0.6604, 0.2125, 0.8863], ["O", 0.2601, 0.3071, 0.5896], ["Ti", 0.6704, 0.0417, 0.8847], ["O", 0.1944, 0.8047, 0.7899], ["Zr", 0.4645, 0.7809, 0.887], ["Zr", 0.8454, 0.7144, 0.7413], ["Zr", 0.7826, 0.0098, 0.788], ["O", 0.5346, 0.4423, 0.9018], ["O", 0.6213, 0.0556, 0.8217], ["O", 0.1569, 0.1331, 0.8855], ["O", 0.8471, 0.6901, 0.8904], ["Ti", 0.0489, 0.5734, 0.5759], ["O", 0.6268, 0.1227, 0.9827], ["Ti", 0.3593, 0.4186, 0.6265], ["O", 0.0592, 0.8938, 0.8685], ["O", 0.4517, 0.9826, 0.4941], ["O", 0.6141, 0.3583, 0.8219]]}, "definitions": "The barrier for holes is the channel's valence edge less the insulator's, and that for electrons is the insulator's conduction edge less the channel's. By our own rule, the glass's valence edge passes over one filled level for every 20 anions, which in oxides usually puts it 0.2 to 0.7 eV under the highest, and with nitrogen can put it further. Its conduction edge passes over up to as many empty levels that are spread over fewer than ten atoms.", "run_times": ["r²SCAN and HSE06 on the channel's crystal in our DFT code (8 atoms): 26 s on 16 vCPUs (Intel Xeon).", "melt, quench and vibrations of the glass with PET-MAD, 6 runs (102 atoms): 2,194 to 2,391 s each on 4 vCPUs (AMD EPYC).", "r²SCAN relaxation of the glass in our DFT code, 6 runs (102 atoms): 197 to 499 s each on 16 vCPUs (AMD EPYC, Intel Xeon).", "levels of the glass in our DFT code, once with HSE06 and twice with dielectric-dependent PBE0, 6 runs (102 atoms): 235 to 351 s each on 16 vCPUs (AMD EPYC, Intel Xeon).", "melt and quench of the insulator on the channel with PET-MAD, 10 runs (218 atoms): 536 to 1,252 s each on 16 vCPUs (AMD EPYC, Intel Xeon).", "r²SCAN relaxation of the stack in our DFT code, 10 runs (218 atoms): 169 to 551 s each on 16 vCPUs (AMD EPYC, Intel Xeon)."]}